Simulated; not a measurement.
{"formula": "La2Pd9Sb3", "space_group": "Cmcm", "property": "electric field gradients and quadrupole couplings", "method": {"name": "r²SCAN", "program": "our DFT code", "known_error": "In our tests on 74 crystals, 83 quadrupole couplings of various elements lay typically 10% from the measured ones, and within 25% four times in five, though small ones can be far off."}, "notes": ["The gradients are for atoms at rest. Vzz is the tensor's principal value of largest size. A coupling is the size of eQVzz/h, for the isotope's tabulated quadrupole moment Q (Stone, IAEA, INDC(NDS)-0833, 2021). A site's number counts its element's sites in the structure's order.", "Spin–orbit coupling is left out, which can move the gradients at and beside Sb. In our tests it moved some heavy elements' by next to nothing, and Bi's in Bi₂Se₃ by over half."], "caution": "Some of these results are doubtful; see the notes after them.", "structure": {"cell": {"a": 13.918, "b": 8.123, "c": 9.419}, "sites": [["La", "8g", 0.1548, 0.1735, 0.25], ["Pd", "4c", 0, 0.8542, 0.25], ["Pd", "8f", 0, 0.3333, 0.0247], ["Pd", "8g", 0.0975, 0.5413, 0.25], ["Pd", "16h", 0.1703, 0.1724, 0.5842], ["Sb", "4a", 0, 0, 0], ["Sb", "8e", 0.323, 0, 0]], "relaxed_in": "r²SCAN", "starting_structure": "a calculated one from the Alexandria database"}, "values": {"sites": {"La": {"Vzz_1e21_V_per_m2": 4.94, "asymmetry": 0.28, "isotope": "139La", "quadrupole_coupling_size_MHz": 24.6, "highest_NQR_line_MHz": 5.23}, "Pd1": {"Vzz_1e21_V_per_m2": 1.9, "asymmetry": 0.44, "isotope": "105Pd", "quadrupole_coupling_size_MHz": 30.4, "highest_NQR_line_MHz": 8.81}, "Pd2": {"Vzz_1e21_V_per_m2": -3.73, "asymmetry": 0.07, "isotope": "105Pd", "quadrupole_coupling_size_MHz": 59.6, "highest_NQR_line_MHz": 17.8}, "Pd3": {"Vzz_1e21_V_per_m2": 3.07, "asymmetry": 0.03, "isotope": "105Pd", "quadrupole_coupling_size_MHz": 48.9, "highest_NQR_line_MHz": 14.7}, "Pd4": {"Vzz_1e21_V_per_m2": -4.76, "asymmetry": 0.86, "isotope": "105Pd", "quadrupole_coupling_size_MHz": 76.0, "highest_NQR_line_MHz": 20.6}, "Sb1": {"Vzz_1e21_V_per_m2": -12.0, "asymmetry": 0.71, "Vzz_axis": "at 67° to its shortest bond (to Pd)", "isotope": "121Sb", "quadrupole_coupling_size_MHz": 158, "highest_NQR_line_MHz": 43.9}, "Sb2": {"Vzz_1e21_V_per_m2": -7.01, "asymmetry": 0.58, "Vzz_axis": "at 37° to its shortest bond (to Pd)", "isotope": "121Sb", "quadrupole_coupling_size_MHz": 92.1, "highest_NQR_line_MHz": 26.1}}}, "ground_state": {"method": "r²SCAN", "program": "our DFT code", "energy_above_hull_meV_per_atom": 0, "magnetic_order": "none"}, "notes_on_the_results": {"notes": ["By Löwdin's projections, Sb1's p orbital along the axis of Vzz holds 1.24 electrons, and the two across it 1.14 each on average; Sb2's p orbital along the axis of Vzz holds 1.18 electrons, and the two across it 1.14 each on average. These counts move charge from anions to cations, so they compare only between sites with like neighbours, and to about 0.03 electron. In our tests an imbalance of under 0.2 electron followed the gradient poorly.", "The gradient at Pd1, Pd2, Pd3 and Pd4 is what is left of large parts that cancel. In our repeats of gradients over 0.3 × 10²¹ V/m² that passed our other checks, our DFT code's and VASP's sizes differed by over a quarter at 3 of 36 sites of Pd and 12 of 55 of Pt.", "At La, Pd1, Pd2, Pd3 and Pd4, a coarser mesh of k-points may change the gradient by up to a quarter, or by 0.04 × 10²¹ V/m² where it is small.", "Where the asymmetry is near 1, Vzz's sign and axis say little."]}, "run_times": {"this_property": ["Our DFT code, r²SCAN single point with electric field gradients, 2 runs (28 atoms): 43 s (90 k-points) and 95 s (192 k-points) on 16 vCPUs (Intel Xeon).", "Our DFT code, r²SCAN single point (28 atoms, 180 k-points): 69 s on 16 vCPUs (Intel Xeon).", "Together these used 55 vCPU-minutes."]}}